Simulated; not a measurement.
{"material": "amorphous Ge₄₉Te₂₉Se₂₂", "nominal_atomic_percent": {"Ge": 49.0, "Se": 22.0, "Te": 29.0}, "how_its_cells_were_made": "A learned potential (a NEP) cooled 6 melts of about 100 atoms (starting temperature 1200 K) at 0.7 K/ps, under 0.3 GPa, and another, PET-MAD, annealed them. VASP, in r²SCAN+rVV10 without spin, then relaxed each glass's atoms and volume at 0 K. The melts were cooled under a load, which was chosen to bring six trial glasses near their measured densities. So fast a quench leaves more disorder than a real glass has, and the composition may really crystallise or unmix.", "cell": "Number 3 of 6. One cell's values scatter about the glass's.", "atoms_in_the_cell": {"Ge": 49, "Se": 22, "Te": 29}, "structure": {"method": "A learned potential's quench, last relaxed in r²SCAN+rVV10 by our DFT code.", "cubic_cell_side_angstrom": 14.14, "positions_angstrom": {"Ge": [[10.13, 10.06, 10.11], [12.16, 6.26, 7.28], [5.8, 12.12, 12.97], [5.04, 2.22, 12.62], [10.7, 13.53, 6.8], [2.19, 11.2, 14.1], [2.21, 6.87, 3.68], [4.99, 12.9, 10.72], [3.92, 12.72, 2.59], [13.81, 11.06, 7.93], [3.55, 9.3, 10.84], [0.5, 1.11, 7.06], [4.14, 3.01, 2.76], [1.14, 5.99, 13.66], [5.09, 2.19, 9.0], [11.53, 1.08, 14.11], [12.03, 5.82, 12.43], [8.57, 4.17, 13.36], [9.35, 13.04, 11.69], [13.21, 8.98, 0.54], [12.69, 0.08, 3.38], [5.62, 5.85, 8.39], [5.55, 9.28, 2.1], [0.87, 0.46, 0.85], [6.61, 9.11, 7.7], [12.51, 0.96, 5.78], [7.47, 5.79, 2.44], [0.59, 8.74, 11.3], [3.62, 3.08, 0.33], [8.17, 0.91, 10.7], [10.09, 9.14, 6.88], [11.6, 7.5, 1.84], [2.68, 12.14, 6.15], [10.45, 13.33, 4.21], [9.16, 6.65, 9.79], [3.52, 5.46, 14.08], [11.36, 2.78, 8.33], [7.16, 0.74, 5.19], [0.53, 10.74, 3.91], [2.29, 2.62, 6.22], [11.35, 9.72, 4.87], [6.4, 4.33, 12.15], [1.8, 4.23, 8.02], [9.64, 3.52, 3.69], [12.74, 11.99, 12.68], [5.6, 4.79, 3.85], [5.3, 6.58, 12.66], [4.8, 9.44, 5.81], [7.36, 11.45, 4.14]], "Se": [[8.8, 0.58, 3.28], [12.15, 2.08, 2.02], [5.07, 12.01, 5.97], [11.25, 5.2, 9.39], [6.46, 11.55, 1.74], [6.64, 13.75, 9.22], [9.38, 6.39, 13.24], [6.78, 8.98, 4.28], [3.15, 13.56, 0.26], [3.74, 4.49, 9.49], [4.0, 6.41, 2.03], [1.36, 2.67, 14.0], [1.52, 13.26, 8.02], [9.53, 6.15, 3.55], [7.78, 3.59, 1.44], [11.95, 8.81, 8.35], [12.72, 11.59, 5.6], [13.46, 0.34, 12.83], [4.41, 10.02, 13.06], [4.06, 11.18, 9.36], [1.33, 8.4, 13.77], [4.34, 1.58, 6.69]], "Te": [[1.73, 3.27, 3.75], [8.0, 10.8, 12.03], [1.53, 13.36, 4.09], [8.44, 7.06, 7.07], [0.69, 6.52, 7.67], [7.4, 3.51, 5.43], [10.72, 2.87, 12.39], [9.04, 1.31, 7.58], [1.06, 11.56, 11.58], [11.47, 12.45, 10.15], [7.11, 7.61, 0.43], [10.03, 13.12, 0.1], [7.03, 0.7, 13.25], [9.91, 10.88, 3.03], [7.56, 4.36, 9.76], [0.21, 2.54, 9.28], [1.72, 9.75, 6.69], [8.54, 11.04, 7.82], [13.07, 5.4, 0.95], [3.01, 9.57, 3.08], [13.52, 11.46, 1.38], [4.14, 6.16, 5.55], [12.01, 8.82, 12.28], [3.39, 1.0, 10.88], [13.04, 7.89, 4.13], [6.03, 8.05, 10.09], [5.45, 0.82, 2.9], [0.42, 5.55, 11.26], [11.92, 3.58, 5.74]]}}, "density": {"method": "The volume that VASP's r²SCAN+rVV10 gave after the learned potential's quench.", "known_error": "It was about 4% under the measured density in 32 chalcogenide glasses and films.", "g_per_cm3": 5.28}, "thermal_conductivity": {"method": "Calculated by the harmonic theory of Allen and Feldman, in r²SCAN+rVV10 without spin, by our plane-wave PAW DFT code. That relaxed the cell's atoms again at its volume, to 0.003 eV/Å, and found its force constants by perturbation theory, at 300 eV and Γ. They were interpolated to 4×4×4 wavevectors. The long-ranged forces of the Born charges are left out in this cell, where the filled and empty levels at that k-point, which may be a defect's, lie within 0.5 eV, and the levels there are smeared by 0.05 eV. A mode's diffusivity sums its couplings to the others by the heat flux, and we gave that sum's delta function a Gaussian's standard deviation of 0.35 meV, which is four spacings of the lower half of the modes. The modes have Bose–Einstein statistics, and the structure is frozen at every temperature. Anharmonicity, the long free paths of sound waves, any electrons' heat and a film's interfaces are left out.", "known_error": "It usually reads low, and it failed its check on changes. For about 35 chalcogenide glasses and films at room temperature, it gave a median of about 0.75 of the measured value, and 0.6 to 1.15 for eight in ten. Most bulk selenides read about 0.7, as did Ge₂Sb₂Te₅, the best-measured film, while one laboratory's films and two Te-rich glasses mostly read high. It followed the changes among bulk Ge–Ga–Se glasses, but among like tellurides it did worse than assuming none. Other temperatures are unchecked, and many such glasses soften or crystallise below 600 K.", "at_300_k_w_per_m_k": 0.191, "along_x_y_and_z_at_300_k_w_per_m_k": [0.218, 0.19, 0.165], "by_temperature_w_per_m_k": {"100 K": 0.175, "150 K": 0.184, "200 K": 0.188, "250 K": 0.19, "300 K": 0.191, "400 K": 0.192, "500 K": 0.192, "600 K": 0.193}}, "run_times": ["r²SCAN+rVV10 relaxation, perturbation theory and Allen–Feldman sums in our DFT code (100 atoms): 963 s on 16 vCPUs (AMD EPYC)."]}